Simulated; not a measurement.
{"formula": "Pb5S2I6", "space_group": "C2/m", "property": "relaxed structure and ground state", "method": {"name": "revPBE+D3", "program": "dft", "in_general": "The crystal is relaxed with density functional theory in a plane-wave PAW code, using revPBE+D3, with spin. That is revPBE, a GGA functional, with the D3(BJ) correction for dispersion forces. DFT starts from a learned potential's guess (PET-MAD or PET-OMat) where that lies near the starting structure, and from the starting structure too where the guess goes far. A few collinear magnetic orders are tried wherever a moment survives, and the relaxation keeps the starting symmetry unless such an order lowers it. All this is at 0 K, for perfectly ordered crystals, without zero-point energy, spin–orbit coupling or a Hubbard U.", "caveats": ["Spin–orbit coupling, which is left out, may narrow this gap. In our tests on 186 insulators with lead, pooled over methods from PBE and r²SCAN to hybrids and G₀W₀, it took 0.3 eV off the gap in the median, and up to 1.4."]}, "structure": {"cell": {"a": 14.177, "b": 4.429, "c": 14.525, "beta": 97.81}, "sites": [["Pb", "2a", 0, 0, 0], ["Pb", "4i", 0.124, 0, 0.464], ["Pb", "4i", 0.2172, 0, 0.7641], ["S", "4i", 0.2817, 0, 0.5956], ["I", "4i", 0.114, 0, 0.2061], ["I", "4i", 0.3589, 0, 0.0623], ["I", "4i", 0.4274, 0, 0.3532]], "relaxed_in": "revPBE+D3", "starting_structure": "a measured one from the Crystallography Open Database", "before_relaxation": {"space_group": "C2/m", "cell": {"a": 14.338, "b": 4.437, "c": 14.552, "beta": 98.04}, "sites": [["Pb", "2a", 0, 0, 0], ["Pb", "4i", 0.1266, 0, 0.4633], ["Pb", "4i", 0.2164, 0, 0.7606], ["S", "4i", 0.2803, 0, 0.5943], ["I", "4i", 0.1185, 0, 0.2043], ["I", "4i", 0.3637, 0, 0.064], ["I", "4i", 0.4266, 0, 0.3565]]}}, "values": {"volume_Å3_per_atom": 34.76, "density_g_per_cm3": 6.84, "formation_energy_eV_per_atom": -0.621, "band_gap_eV": 1.8, "least_direct_gap_eV": 1.8, "magnetic_order": "none"}, "measured": ["Measured at an unlisted temperature: a = 14.338 Å, b = 4.437 Å, c = 14.552 Å and β = 98.04° (Zeitschrift für Naturforschung B 25, 223, 1970; COD 7222854). The relaxed volume is 1.4% smaller. In the measured cell, the relaxed fractional coordinates put every atom within 0.08 Å of its measured place."], "notes_on_the_results": {"notes": ["Relaxed Pb₅S₂I₆: space group C2/m, 13 atoms in the primitive cell, 34.76 Å³ per atom, 6.84 g/cm³", "Neighbours: Pb1 has 6 I at 3.20 Å [PbI₆ octahedron]. Pb2 has 3 S (1 at 2.74 and 2 at 2.78 Å) and 5 I (2 at 3.61, 1 at 3.73 and 2 at 3.75 Å). Pb3 has 1 S at 2.73 Å and 6 I (2 at 3.25, 2 at 3.33 and 2 at 3.63 Å). S has 4 Pb (1 at 2.73, 1 at 2.74 and 2 at 2.78 Å). I1 has 4 Pb (1 at 3.20, 2 at 3.25 and 1 at 3.73 Å). I2 has 4 Pb (2 at 3.20 and 2 at 3.63 Å, the nearest two 88° apart). I3 has 6 Pb (2 at 3.33, 2 at 3.61 and 2 at 3.75 Å). The shortest Pb–Pb distance is 3.80 Å.", "Formation energy: −0.621 eV per atom, from fcc Pb (space group Fm-3m), orthorhombic S₈ (space group Fddd) and solid I₂ (space group Cmce).", "Magnetism: no moments survive from a start with parallel spins.", "Band gap (revPBE+D3): 1.80 eV, direct, at the zone-boundary point k = (1, 0, 0). Spin–orbit coupling, which is left out, may narrow this gap. In our tests on 186 insulators with lead, pooled over methods from PBE and r²SCAN to hybrids and G₀W₀, it took 0.3 eV off the gap in the median, and up to 1.4. Here k is in the reciprocal axes of the conventional cell."]}, "run_times": {"this_calculation": ["revPBE+D3 single point (13 atoms, 25 k-points, spin-polarised): 14 s on 4 vCPUs (AMD EPYC).", "revPBE+D3 relaxation (13 atoms, 25 k-points, 7 steps): 27 s on 4 vCPUs (Intel Xeon).", "revPBE+D3 relaxation (13 atoms, 96 k-points, 2 steps): 8 s on 16 vCPUs (Intel Xeon).", "revPBE+D3 single point with band energies (13 atoms, 24 k-points, bands at 63 k-points): 7 s on 16 vCPUs (AMD EPYC).", "revPBE+D3 single point with band energies (13 atoms, 24 k-points, bands at 18 k-points): 18 s on 4 vCPUs (Intel Xeon).", "s-dftd3, D3 dispersion energies at several volumes (13 atoms): 1 s on 4 vCPUs (AMD EPYC).", "Together these used 8.0 vCPU-minutes."]}}